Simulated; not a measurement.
{"subject": "4H-SiC with Sb on 1.56% of the Si sites (7.6×10²⁰ cm⁻³)", "series": ["Dopants on 1.56% of the Si sites of 4H-SiC (7.6×10²⁰ cm⁻³)", "Sb on Si in 4H-SiC"], "host": {"name": "4H-SiC", "space_group": "P6_3mc", "conventional_vectors_ang": {"a": [1.539, -2.665, 0.0], "b": [-3.078, 0.0, 0.0], "c": [0.0, 0.0, -10.077]}, "about": "Its lattice was relaxed beforehand in our DFT code, with r²SCAN.", "conduction_edge_at": "M", "valence_edge_at": "Γ"}, "cell": {"about": "One neutral dopant in a periodic cell with the undoped lattice, so the dopants form an ordered array, all of them substitutional, with no pairs, clusters or compensating defects. It doesn't show whether so much can be dissolved, or how much of it would be active in a real sample. In particular, one neutral dopant can't form a negative DX centre by taking another's electron.", "formula": "Si63C64Sb", "nearest_dopants_apart_ang": 10.1, "vectors_ang": [[0.0, 0.0, 10.077], [12.311, 0.0, 0.0], [-6.156, 10.662, 0.0]]}, "structure": {"method": "r²SCAN in VASP 6.6.1 (our patched build), on a k-mesh of 3×3×3, through Γ, with our own optimiser. PBEsol first relaxed 12 starts with no symmetry in a cell of 72 atoms: the dopant on each of the 2 distinct sites, and on the best one or two, with its neighbours moved out or in, with a bond broken in either of two ways, and shaken. r²SCAN then relaxed the lowest few there, each with the symmetry that it nearly had, and the best once more with no symmetry and a bond stretched. The lowest, and up to three others that might be lower at this concentration, were then relaxed in this cell. A form with less symmetry is taken only if it's lower by about 0.03 eV. In r²SCAN, a dopant whose valence differs from the replaced atom's began with a moment, and unless one is given lost it, or was lower without it. A hybrid's own relaxation, which wasn't run, might trap a carrier that this leaves free.", "site": "Si 2b, beside 4 C (hexagonal)", "point_group": "3m", "keeps_the_site's_symmetry": true, "dopant's_move_ang": 0.0, "bonds_ang": ["C 2.062", "C 2.062", "C 2.062", "C 2.070"], "the_replaced_atom's_bonds_ang": ["C 1.886", "C 1.886", "C 1.886", "C 1.895"], "atoms_near_the_dopant_ang": ["Sb 0.000 0.000 0.000", "C 1.683 0.972 -0.689", "C -1.683 0.972 -0.689", "C 0.000 -1.943 -0.689", "C 0.000 0.000 2.070", "Si -1.567 2.714 0.002", "Si 1.567 -2.714 0.002", "Si 3.134 0.000 0.002", "Si 1.567 2.714 0.002", "Si -3.134 0.000 0.002", "Si -1.567 -2.714 0.002", "Si 0.000 -1.810 -2.568", "Si 1.567 0.905 -2.568", "Si -1.567 0.905 -2.568", "Si 1.572 0.908 2.568", "Si -1.572 0.908 2.568", "Si 0.000 -1.816 2.568", "C 1.541 -0.890 -3.137", "C 0.000 1.779 -3.137", "C -1.541 -0.890 -3.137", "C 0.000 3.553 -0.627", "C 3.077 -1.777 -0.627", "C -3.077 -1.777 -0.627", "C -1.540 2.665 1.895", "C 1.538 -2.666 1.895", "C 3.078 0.001 1.895", "C 1.540 2.665 1.895", "C -3.078 0.001 1.895", "C -1.538 -2.666 1.895"], "other_forms": [{"energy_over_it_eV": 0.01, "site": "Si 2a, beside 4 C (quasi-cubic)", "point_group": "3m", "keeps_the_site's_symmetry": true, "dopant's_move_ang": 0.01, "bonds_ang": ["C 2.059", "C 2.059", "C 2.059", "C 2.063"]}], "notes": ["Another site or form lies close, and the other methods might prefer it."]}, "lattice_strain": {"method": "r²SCAN in VASP 6.6.1 (our patched build): the doped cell's stress, less the undoped cell's and corrected for the plane waves' cutoff and the forces left on its atoms, over the host's stiffness. This is the strain that would free the cell, to first order, averaged over the dopant's orientations. It includes the free carriers' own effect. The bands below are at the undoped lattice, and the gap's further change is the undoped host's under this strain, in r²SCAN.", "known_error": "Against measured lattices, for 17 dopants in Si, Ge, diamond, GaAs, GaSb and two oxides, the median error in the strain over the dopants' density was 0.25 Å³, or 9%, with every sign right, which passed our check. In those oxides, Nb's in SrTiO₃ was 1% too large, and Sn's in In₂O₃ 37% too small. It has no layered host.", "mean_linear_strain_percent": 0.24, "by_axis_percent": {"across c": 0.233, "along c": 0.254}, "linear_strain_over_the_dopants'_density_ang3": 3.18, "gap's_further_change_eV": -0.005}, "bands": {"method": "Each method is a self-consistent run in VASP 6.6.1 (our patched build) on the structure above, with a Gaussian smearing of 0.08 eV and no spin–orbit coupling. Our own script unfolds its orbitals by projecting them on the host's Bloch states. A doped cell's band edge is where most of the weight of the host's edge state has gone, so the dopant's own states may lie in the gap beyond it. Where the dopant splits degenerate states, an edge or valley is the mean of those that fold onto one k-point of the cell. Changes are from the same cell with no dopant, and an edge's own shift is against the mean potential at the cores of the host's atoms beyond the dopant's neighbours. A share on an atom is that of the weight within all the atoms' spheres. Carriers count as free where over half of their orbital (or 35%, if that gives a whole number of them) lies on the host's few states nearest the edge, or nearly all on its nearest dozen, and the edge itself holds some. Two filled orbitals that share one such state evenly count as one. The plane waves reach 430 eV, with the PAW files C_GW, Sb_GW and Si_GW. The undoped host's Fermi surface for that many carriers comes from fine k-meshes of its primitive cell, in the same method, at 0 K, and gives the rigid bands' values. The unfolded band's shift and slope at 2 pairs of k-points then give the values with the dopant, and those with the same carriers in a uniform background in its place. Those points lie away from the array's Bragg planes, on HSE06's surface for the nearest of 0.5, 1, 2 or 3 carriers in the cell. An ordered array also slows an orbital just by mixing in the host's states that it folds nearby, as a random alloy wouldn't. So the slope is divided by that which the same mixture of up to 14 of the nearest would have in the rigid bands. The Fermi level and the edges keep the array's repulsion between those states, except among nearly level ones, whose mean is taken. The optical mass is ne²/ε₀ωp², with ωp unscreened, so a measured plasma edge lies lower by about √ε∞. It has no enhancement by phonons. None of these functionals has the carriers' dynamical screening, which narrows a real doped crystal's gap, and only the hybrid has part of their exchange. The array folds host states near the conduction edge onto each other, and the dopant's self-consistent potential mixes them. The scattering potential is the root-mean-square matrix element between those that first become nearly level, about 0.00 eV from the edge and 1.18 Å⁻¹ apart, times the cell's volume. Where a second band is nearly level at the same wavevector, the mean includes the element with it too, which may be zero by symmetry. In the Born approximation the rate of scattering between them goes as its square. It isn't a mobility, and says nothing of scattering between other states. It's left out where the dopant mixes them strongly with further levels.", "known_error": "The masses missed our check against measured plasma energies: for 10 pairs of host and dopant, HSE06's median error was 32%, and the meta-GGAs' 19 to 34%. In HSE06, Mo in In₂O₃ got no mass, and counts as a miss. P in Ge was within 1%, Sn in In₂O₃ about 10% too light, C in GaAs 45% too heavy, and Nb in SrTiO₃ 65% too light. Two labs' masses for Al in ZnO themselves differ by a factor of 1.8. The rise of the absorption edge, or of the Fermi level over the valence edge, missed our check: for 10 donors in oxides and GaN, HSE06's was always above the measured one, by a median of 0.24 eV, or 82%, and the meta-GGAs' by 0.23 to 0.29 eV. It had the right order in 39 of the 41 pairs of one lab's samples that differ by over 0.05 eV. The gap's narrowing by carriers missed our check: for Si in β-Ga₂O₃ and Zn in GaAs, HSE06 gave only about 12% of that inferred from measurements, and the meta-GGAs about 5%. In our tests on F in ZnO and Al in Si, a cutoff of 620 eV with finer grids moved the meta-GGAs' change of gap, Fermi level and mass by at most 1%. For Al in 54 atoms of Si, a finer k-mesh moved HSE06's by 3%, 1% and under 1%. The array's shape matters. For 147 dopants in two shapes of cell, scaled to one concentration, r²SCAN's change of gap differed by a median of 0.012 eV (28% of it), and for one in ten by over 0.04 eV, or more than its own size. Between two shapes of cell, for 120 donors and acceptors in r²SCAN, the dopant's effect on the Fermi level differed by a median of 0.006 eV (2% of its depth), and for one in ten by over 0.04 eV (9%). Its effect on the mass differed by under 4% of the mass for nine in ten.", "HSE06, a screened hybrid": {"k_mesh": "2×2×2, shifted off Γ", "spin": "It was run without spin.", "outcome": "Each dopant gives 1 free electron to the host's conduction band, or 7.6×10²⁰ cm⁻³.", "undoped_gap_eV": 3.136, "gap_change_eV": -0.047, "conduction_edge": {"shift_eV": -0.076, "weight_kept_percent": 97, "on_the_dopant_percent": 5.9}, "valence_edge": {"shift_eV": -0.029, "weight_kept_percent": 99, "on_the_dopant_percent": 0.6}, "free_electrons": {"with_the_dopant": {"fermi_level_above_the_conduction_edge_eV": 0.286, "fermi_level_above_the_valence_edge_eV": 3.374, "optical_mass_in_electron_masses": 0.411, "unscreened_plasma_energy_eV": 1.59}, "undoped_in_a_uniform_background": {"gap_change_eV": -0.026, "fermi_level_above_the_conduction_edge_eV": 0.291, "optical_mass_in_electron_masses": 0.407, "unscreened_plasma_energy_eV": 1.6}, "undoped_with_rigid_bands": {"fermi_level_above_the_conduction_edge_eV": 0.288, "optical_mass_in_electron_masses": 0.411, "optical_mass_by_axis": {"across c": 0.364, "along c": 0.557}, "unscreened_plasma_energy_eV": 1.59, "states_at_the_fermi_level_per_eV_cm3": 5.6e+21}}, "band_at_the_fermi_surface": {"slope_over_the_undoped_band's": 1.0, "at_each_pair_of_k_points": [0.99, 1.01], "with_only_the_seven_nearest_put_down_to_the_array": 1.0, "with_the_array's_own_slowing": 1.0, "weight_kept_percent": 99, "on_the_dopant_percent": 7.4, "mostly_in_its_shell": "d", "on_the_replaced_atom_when_undoped_percent": 1.1}, "scattering_potential_for_electrons_eV_ang3": 3.0}, "r²SCAN, a meta-GGA": {"k_mesh": "4×4×4, shifted off Γ", "spin": "It was run without spin.", "outcome": "Each dopant gives 1 free electron to the host's conduction band, or 7.6×10²⁰ cm⁻³.", "undoped_gap_eV": 2.605, "gap_change_eV": -0.029, "conduction_edge": {"shift_eV": -0.059, "weight_kept_percent": 97, "on_the_dopant_percent": 6.2}, "valence_edge": {"shift_eV": -0.029, "weight_kept_percent": 99, "on_the_dopant_percent": 0.5}, "free_electrons": {"with_the_dopant": {"fermi_level_above_the_conduction_edge_eV": 0.283, "fermi_level_above_the_valence_edge_eV": 2.859, "optical_mass_in_electron_masses": 0.425, "unscreened_plasma_energy_eV": 1.57}, "undoped_in_a_uniform_background": {"gap_change_eV": -0.006, "fermi_level_above_the_conduction_edge_eV": 0.29, "optical_mass_in_electron_masses": 0.419, "unscreened_plasma_energy_eV": 1.58}, "undoped_with_rigid_bands": {"fermi_level_above_the_conduction_edge_eV": 0.29, "optical_mass_in_electron_masses": 0.419, "optical_mass_by_axis": {"across c": 0.374, "along c": 0.554}, "unscreened_plasma_energy_eV": 1.58, "states_at_the_fermi_level_per_eV_cm3": 5.7e+21}, "rigid_bands'_change_with_spin_orbit_coupling": {"fermi_level's_depth_eV": 0.0, "optical_mass_percent": 0}}, "band_at_the_fermi_surface": {"slope_over_the_undoped_band's": 0.99, "at_each_pair_of_k_points": [0.98, 0.99], "with_only_the_seven_nearest_put_down_to_the_array": 0.98, "with_the_array's_own_slowing": 0.98, "weight_kept_percent": 99, "on_the_dopant_percent": 7.6, "mostly_in_its_shell": "d", "on_the_replaced_atom_when_undoped_percent": 1.2}, "scattering_potential_for_electrons_eV_ang3": 3.0}, "TASK, a meta-GGA made for band gaps": {"k_mesh": "4×4×4, shifted off Γ", "spin": "It was run without spin.", "outcome": "Each dopant gives 1 free electron to the host's conduction band, or 7.6×10²⁰ cm⁻³.", "undoped_gap_eV": 2.955, "gap_change_eV": -0.041, "conduction_edge": {"shift_eV": -0.07, "weight_kept_percent": 98, "on_the_dopant_percent": 5.8}, "valence_edge": {"shift_eV": -0.03, "weight_kept_percent": 99, "on_the_dopant_percent": 0.5}, "free_electrons": {"with_the_dopant": {"fermi_level_above_the_conduction_edge_eV": 0.327, "fermi_level_above_the_valence_edge_eV": 3.241, "optical_mass_in_electron_masses": 0.413, "unscreened_plasma_energy_eV": 1.59}, "undoped_in_a_uniform_background": {"gap_change_eV": -0.02, "fermi_level_above_the_conduction_edge_eV": 0.337, "optical_mass_in_electron_masses": 0.406, "unscreened_plasma_energy_eV": 1.6}, "undoped_with_rigid_bands": {"fermi_level_above_the_conduction_edge_eV": 0.336, "optical_mass_in_electron_masses": 0.406, "optical_mass_by_axis": {"across c": 0.372, "along c": 0.494}, "unscreened_plasma_energy_eV": 1.6, "states_at_the_fermi_level_per_eV_cm3": 5.2e+21}}, "band_at_the_fermi_surface": {"slope_over_the_undoped_band's": 0.98, "at_each_pair_of_k_points": [0.97, 0.99], "with_only_the_seven_nearest_put_down_to_the_array": 0.98, "with_the_array's_own_slowing": 0.98, "weight_kept_percent": 98, "on_the_dopant_percent": 7.2, "mostly_in_its_shell": "d", "on_the_replaced_atom_when_undoped_percent": 1.1}}, "LAK, a meta-GGA made for gaps and bonding": {"k_mesh": "4×4×4, shifted off Γ", "spin": "It was run without spin.", "outcome": "Each dopant gives 1 free electron to the host's conduction band, or 7.6×10²⁰ cm⁻³.", "undoped_gap_eV": 3.008, "gap_change_eV": -0.046, "conduction_edge": {"shift_eV": -0.074, "weight_kept_percent": 96, "on_the_dopant_percent": 6.5}, "valence_edge": {"shift_eV": -0.028, "weight_kept_percent": 99, "on_the_dopant_percent": 0.5}, "free_electrons": {"with_the_dopant": {"fermi_level_above_the_conduction_edge_eV": 0.278, "fermi_level_above_the_valence_edge_eV": 3.241, "optical_mass_in_electron_masses": 0.436, "unscreened_plasma_energy_eV": 1.55}, "undoped_in_a_uniform_background": {"gap_change_eV": -0.019, "fermi_level_above_the_conduction_edge_eV": 0.285, "optical_mass_in_electron_masses": 0.43, "unscreened_plasma_energy_eV": 1.56}, "undoped_with_rigid_bands": {"fermi_level_above_the_conduction_edge_eV": 0.284, "optical_mass_in_electron_masses": 0.432, "optical_mass_by_axis": {"across c": 0.387, "along c": 0.563}, "unscreened_plasma_energy_eV": 1.55, "states_at_the_fermi_level_per_eV_cm3": 5.8e+21}}, "band_at_the_fermi_surface": {"slope_over_the_undoped_band's": 0.99, "at_each_pair_of_k_points": [0.98, 1.0], "with_only_the_seven_nearest_put_down_to_the_array": 0.98, "with_the_array's_own_slowing": 0.99, "weight_kept_percent": 98, "on_the_dopant_percent": 7.9, "mostly_in_its_shell": "d", "on_the_replaced_atom_when_undoped_percent": 1.2}, "scattering_potential_for_electrons_eV_ang3": 2.0}, "agreement": "The methods agree on the number of free carriers. At the undoped lattice the gap narrows in HSE06, r²SCAN, TASK and LAK. Against the rigid bands', the optical mass changes by no more than 8% in HSE06, r²SCAN, TASK and LAK."}, "run_times": ["PBEsol relaxation of a doped cell in VASP, 12 runs (72 atoms): 140 to 458 s each on 8 vCPUs (AMD EPYC, Intel Xeon).", "r²SCAN relaxation of a doped cell in VASP, 5 runs (72 to 128 atoms): 467 to 2,139 s each on 32 vCPUs (AMD EPYC, Intel Xeon).", "r²SCAN bands of the doped cell in VASP (128 atoms): 689 s on 32 vCPUs (AMD EPYC).", "r²SCAN stress of the doped cell in VASP (128 atoms): 949 s on 32 vCPUs (AMD EPYC).", "r²SCAN stress of the undoped cell in VASP (128 atoms): 677 s on 32 vCPUs (AMD EPYC).", "r²SCAN bands of the undoped cell in VASP (128 atoms): 882 s on 32 vCPUs (AMD EPYC).", "r²SCAN bands of the undoped cell with carriers in a uniform background in VASP (128 atoms): 900 s on 32 vCPUs (AMD EPYC).", "TASK bands of the doped cell in VASP (128 atoms): 838 s on 32 vCPUs (AMD EPYC).", "TASK bands of the undoped cell in VASP (128 atoms): 765 s on 32 vCPUs (AMD EPYC).", "TASK bands of the undoped cell with carriers in a uniform background in VASP (128 atoms): 817 s on 32 vCPUs (AMD EPYC).", "LAK bands of the doped cell in VASP (128 atoms): 1,142 s on 32 vCPUs (Intel Xeon).", "LAK bands of the undoped cell in VASP (128 atoms): 744 s on 32 vCPUs (Intel Xeon).", "LAK bands of the undoped cell with carriers in a uniform background in VASP (128 atoms): 855 s on 32 vCPUs (AMD EPYC).", "HSE06 bands of the doped cell in VASP (128 atoms): 9,903 s on 32 vCPUs (AMD EPYC).", "HSE06 bands of the undoped cell in VASP (128 atoms): 5,577 s on 32 vCPUs (AMD EPYC).", "HSE06 bands of the undoped cell with carriers in a uniform background in VASP (128 atoms): 6,717 s on 32 vCPUs (AMD EPYC)."]}